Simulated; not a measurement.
{"formula": "Ca3NbN3", "space_group": "Cmcm", "property": "vacancy", "of": {"defect": "Nb vacancy", "charge": 0}, "method": {"name": "r²SCAN supercell, relaxed in a fixed cell", "program": "dft", "known_error": "In 25 pure metals the vacancy's energy was 0.3 eV from the measured one on average and up to 1.1 eV off, and five vacancies other than O's in compounds with a gap were 0.2 to 1.1 eV too low; no alloy or metallic compound was checked, and of magnetic compounds only two oxides, whose O vacancies were 0.3 and 0.9 eV too high."}, "notes": ["It is in a supercell of 84 atoms that repeats every 10.3 Å.", "In the compound the chemical potential of Nb is at most its element's, and wherever it is lower, the vacancy costs less by as much.", "Only the neutral defect was calculated, though in a crystal with a gap a charged one may cost less."], "caution": "Some of these results are doubtful; see the notes after them.", "values": {"formation_energy_with_its_atom_put_in_its_element_eV": 6.06, "the_same_with_no_atom_moved_eV": 8.73, "element_as": "bcc Nb (space group Im-3m)", "change_of_net_moment_muB": 1.0}, "structure": {"cell": {"a": 8.756, "b": 10.628, "c": 5.134}, "sites": [["Ca", "4c", 0, 0.107, 0.25], ["Ca", "8g", 0.2201, 0.3885, 0.25], ["Nb", "4c", 0, 0.6915, 0.25], ["N", "4c", 0, 0.8739, 0.25], ["N", "8g", 0.2033, 0.6175, 0.25]], "relaxed_in": "r²SCAN", "starting_structure": "a calculated one from the Open Quantum Materials Database"}, "ground_state": {"method": "r²SCAN", "program": "dft", "energy_above_hull_meV_per_atom": 5, "magnetic_order": "none"}, "notes_on_the_results": {"notes": ["Those differ slightly, which adds to the error of any difference between the runs, and can by itself fail a check.", "Relaxing moves the nearest atoms: 3 N by between 0.58 Å inwards and 0.36 Å outwards. That counts only the distance from the site, and the whole move is up to 2.68 Å. The distances that shorten by 0.4 Å or more, to under 3.6 Å, are 1 N–N from 3.56 to 1.25 Å, 1 Ca–N from 4.43 to 2.54 Å, 2 Ca–N from 4.51 to 2.75 Å, 1 Ca–N from 5.12 to 3.39 Å, 1 Ca–N from 6.16 to 3.59 Å and 2 N–N from 5.05 to 3.51 Å.", "The crystal's gap in r²SCAN is 0.90 eV, and the vacancy leaves 1.0 electrons in it, about 0.4 eV above the valence band.", "A learned potential (PET-OMat) gave DFT its first guess. It also pushed the atoms around this vacancy to look for other minima, and the lowest that it reached in that way led DFT to the form that counts. Such a search can miss a still lower one. Four further starting structures for DFT had a new bond between two of the vacancy's anions, or one anion moved into the empty site. Those gave no clearly lower form. Also relaxed: the same site from a starting structure with an anion in the empty site, 0.32 eV higher (its largest move is N's 2.17 Å and its shortest new contact is N–N at 1.33 Å); the same site from a starting structure with bonded anions, 0.52 eV higher (its largest move is N's 2.24 Å and its shortest new contact is N–N at 1.33 Å); the same site from its first guess, 0.65 eV higher (its largest move is N's 0.45 Å and its shortest new contact is Ca–N at 2.50 Å); the same site from a starting structure with an anion in the empty site, 0.80 eV higher; the same site from a starting structure with bonded anions, 1.06 eV higher.", "The remaining notes are on the crystal's structure and ground state.", "At its size, the gap in r²SCAN is typically 20 to 40% too narrow, by our tests, and can be under half the real one."]}, "run_times": {"this_property": ["The learned potential PET-OMat, relaxations of a supercell with a vacancy (83 atoms, 1 defect position): 53 s on 16 vCPUs (AMD EPYC).", "r²SCAN relaxation in a fixed cell, 15 runs (15 k-points): from 44 s (83 atoms, 8 steps) to 7.2 min (83 atoms, spin-polarised, 9 steps) on 16 vCPUs, summing to 43 min.", "r²SCAN single point, 20 runs (83 atoms, spin-polarised): from 60 s (15 k-points) to 7.3 min (36 k-points) on 16 vCPUs, summing to 48 min.", "r²SCAN single point, 2 runs (14 atoms): 6 s (90 k-points) and 10 s (216 k-points) on 4 vCPUs (AMD EPYC).", "r²SCAN single point, with its SCF unconverged, 2 runs (83 atoms, 15 k-points, spin-polarised): 10 to 19 min each on 16 vCPUs.", "r²SCAN single point, 2 runs (83 atoms, 15 k-points, spin-polarised): 7.5 to 7.7 min each on 32 vCPUs (AMD EPYC).", "Together these used 41 vCPU-hours.", "Its runs, timed or not, include those on the perfect crystal, but not any shared ones behind its element's energy."]}}